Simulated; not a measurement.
{"formula": "Rb2Ag4S3", "space_group": "C2/m", "property": "point defect", "of": {"defect": "Sr on Ag's site", "site": ["Ag", "4i", 0.4813, 0, 0.8688]}, "method": {"name": "HSE06 supercell at one k-point, with the atoms held where r²SCAN left them after a search in PBEsol, and corrected for its size", "program": "VASP 6.6.1, with our DFT code for the band gap and the permittivities, and pydefect 0.10.1 for the correction"}, "notes": ["Only the nearest neighbours are listed, so longer bonds may be left out.", "A shallow level's depth isn't the hybrid's own, since the model takes its mass and permittivity from the study in r²SCAN.", "The remaining notes are on the crystal's structure and ground state.", "r²SCAN puts Cu's and Ag's filled d levels too high, so such a compound's gap is typically 0.6 to 1.1 eV too narrow, and can close."], "caution": "Some of these results are doubtful; see the notes after them.", "structure": {"cell": {"a": 18.093, "b": 4.3, "c": 11.851, "beta": 108.39}, "sites": [["Rb", "4i", 0.1688, 0, 0.3407], ["Rb", "4i", 0.3113, 0, 0.1581], ["Ag", "4i", 0.0841, 0, 0.5833], ["Ag", "4i", 0.0873, 0, 0.0079], ["Ag", "4i", 0.4813, 0, 0.8688], ["Ag", "4i", 0.4882, 0, 0.6258], ["S", "4i", 0.0324, 0, 0.7742], ["S", "4i", 0.347, 0, 0.8929], ["S", "4i", 0.3614, 0, 0.4596]], "relaxed_in": "r²SCAN", "starting_structure": "a calculated one from the Materials Project"}, "values": {"host_band_gap_eV": 0.94, "stable_charges": [1, 0], "transition_levels": [{"charges": "+1/0", "above_valence_band_eV": 0.92, "below_conduction_band_eV": 0.02, "kind": "shallow donor"}]}, "ground_state": {"method": "r²SCAN", "program": "our DFT code", "energy_above_hull_meV_per_atom": 1, "magnetic_order": "none"}, "notes_on_the_results": {"notes": ["Charges from +1 to −1 were calculated, in a supercell of 54 atoms whose images lie 11.1 Å apart. There, at one mean-value k-point, away from Γ, VASP relaxed 13 defect structures with PBEsol, and then, with r²SCAN, the best at each charge that the defect held. A relaxation stops, often at its first step in the second functional, once it is predicted to gain under 4 meV more in the first or 8 meV in the second, and that gain is counted. One that runs out of steps may have up to 50 meV left. The size correction (after Kumagai and Oba) uses a static permittivity of 8 to 22 by axis, from our DFT code's perturbation theory with r²SCAN. That functional gives this crystal a direct gap of only 0.44 eV, so the permittivity is a rough one, from a coarse k-mesh that avoids the points of high symmetry. Of three sites it is on the one that is lowest at a charge of +1, by 0.03 and 0.20 eV in PBEsol. Its other charges were started only there, and on another site its levels may differ. Of the four sites that Ag has, only three were calculated.", "VASP then ran HSE06 on three of the defect's structures and on the perfect cell, with the atoms held. Those are the states that were stable in r²SCAN or might become so, and the hybrid hasn't tested any other charge. The valence-band top is the perfect cell's highest level, moved by r²SCAN's step from its k-point to the true top, and the gap of 0.9 eV is HSE06's by our DFT code.", "As the Fermi level rises through the gap, the defect's charge goes from +1 to 0. (+1/0) is shallow: no deeper state of its electron was found, and a hydrogen-like model with a calculated band mass of 0.31 free-electron masses binds it by roughly 0.022 eV. No negative state was found to be stable in the gap (though the crossing (+1/−1) lies only 0.22 eV inside the conduction band).", "Counting from the valence-band top, the study from r²SCAN's energies, in the same gap, has (+1/0) shallow, about 0.022 eV from the conduction-band bottom by a hydrogen-like model.", "At a charge of +1, it has 4 S at 2.82 to 3.18 Å and 4 Ag at 3.12 to 3.33 Å, where Ag had 3 S at 2.53 to 2.72 Å and 6 Ag at 2.92 to 3.07 Å (of which 2 Ag are now 3.60 to 3.64 Å away), and lies 0.5 Å off the site, and one Ag atom has moved 0.9 Å away from the defect's site.", "In HSE06 some of the charge is in a band at a charge of 0, so that state is left out.", "At a charge of −1 the extra electrons spread widely from each of the search's usual starting structures that settled in PBEsol, whose conduction band lies too low. So four distorted starting structures were relaxed again at a k-point where that band lies 0.33 eV higher. The lowest structure that kept those electrons localised was relaxed in r²SCAN at the usual k-point, and kept them there too.", "These further numbers aren't settled. A state at a charge of 0 isn't counted, since some of the charge is in a band. If it is counted, then by HSE06's own states, at +1, 0 and −1, (+1/0) lies 0.29 eV inside the conduction band. The energy of so spread an electron depends on the cell. At its one k-point, the perfect crystal's lowest empty level lies 0.43 eV above the conduction-band bottom, and the electron gains up to 0.10 eV by exchange with itself."], "on_the_method": {"known_error": "Twenty donors' levels were 0.13 eV from measured ones on average, but the eight deeper than 0.1 eV were 0.3 off and the worst 1.2."}}, "run_times": {"this_property": ["Our DFT code, r²SCAN single point (18 atoms, 24 k-points): 15 s on 4 vCPUs (AMD EPYC).", "Our DFT code, HSE06 single point, 2 runs (18 atoms, 60 k-points): 3.3 to 4.1 min each on 32 vCPUs (AMD EPYC).", "Our DFT code, r²SCAN single point with band energies (18 atoms, 60 k-points, bands at 4 k-points): 25 s on 4 vCPUs (AMD EPYC).", "Our DFT code, r²SCAN DFPT permittivity and Born charges with their ground state (18 atoms, 25 k-points): 4.7 min on 16 vCPUs (AMD EPYC).", "Our DFT code, r²SCAN DFPT Γ-point phonons with their ground state (18 atoms, 25 k-points): 23 min on 16 vCPUs (AMD EPYC).", "pydefect, finite-size charge corrections, 15 runs: 2 to 3 s each on 4 vCPUs (AMD EPYC), summing to 37 s.", "Its runs, timed or not, include those on the perfect crystal, and the semilocal search for the defect's structures."]}}